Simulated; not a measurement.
{"formula": "BaPdPtGa3", "space_group": "Cmcm", "property": "optical response and colour of a metal", "method": {"name": "r²SCAN", "program": "dft", "known_error": "In our tests on 21 metals, its reflectance near 633 nm missed the measured one by 4 percentage points in the median, but by 19 to 28 in copper, TiN and AuAl₂, and in an earlier test by 38 in VN."}, "notes": ["The spectrum is that of independent particles, without local fields or spin–orbit coupling. The free electrons' damping isn't calculated, but taken as 0.1 eV. The transitions between bands are smeared by 0.1 eV, and their lifetimes, which would smooth peaks and dips, are left out.", "A reflectance is a flat surface's at normal incidence, and the colour is that of its mirror reflection in daylight. They and ε are means over polarisations. The film is free-standing and has that mean ε, and the sunlight is AM1.5G. The sphere is far smaller than the wavelength, and a value for a range is a mean over photon energy. The dip is the lowest clear local minimum from 390 to 750 nm, and its place is only rough.", "The lowest plasmon is taken as the first energy at which ε₁ rises through zero with an ε₂ under 2, or under 5 if that zero is sharp. The strongest peak of energy loss can lie far higher. Over 8 eV ε₁ often grazes zero, so the plasmon can be many eV wide, and another zero could have counted. Its energy hasn't been tested against measurement."], "values": {"unscreened_plasma_energy_of_free_electrons_eV": 2.89, "least_unscreened_plasma_energy_over_polarisations_eV": 2.36, "polarisation_of_plasmon_and_onset": "along b", "lowest_plasmon_eV": 10.68, "interband_onset_eV": null, "reflectance_percent": {"450 nm": 55, "550 nm": 56, "633 nm": 51, "650 nm": 51}, "permittivity_at_633_nm": {"ε1": 1.5, "ε2": 18}, "dip_in_reflectance": {"wavelength_nm": 630, "reflectance_percent": 51}, "interband_ε2": {"0.5 eV": 57, "0.75 eV": 40, "1 eV": 27, "1.25 eV": 24, "1.5 eV": 21, "2 eV": 18, "3 eV": 9.9, "5 eV": 5.3}, "colour_CIELAB": {"L*": 79, "a*": -4, "b*": 0, "C*": 4}, "sunlight_absorbed_by_an_opaque_piece_percent": 44, "daylight_through_a_10_nm_film_percent": 24, "width_of_hyperbolic_range_eV": 0.0, "absorption_of_a_small_sphere_in_water_um2_per_um3": {"400 to 700 nm": 19, "700 to 1350 nm": 5.7}, "mean_interband_ε2_from_800_to_2500_nm": 32}, "structure": {"cell": {"a": 6.494, "b": 12.275, "c": 6.921}, "sites": [["Ba", "4c", 0, 0.2451, 0.25], ["Pd", "4c", 0, 0.9696, 0.25], ["Pt", "4c", 0, 0.5908, 0.25], ["Ga", "4c", 0, 0.78, 0.25], ["Ga", "8e", 0.2797, 0, 0]], "relaxed_in": "r²SCAN", "starting_structure": "a calculated one from the Alexandria database"}, "ground_state": {"method": "r²SCAN", "program": "dft", "energy_above_hull_meV_per_atom": 100, "magnetic_order": "none"}, "notes_on_the_results": {"notes": ["The free electrons' plasma energy is 2.89 eV (2.8 along a, 3.4 along b and 2.4 along c). The plasmon is given for light polarised along b, where the crystal conducts best. With the transitions between bands, the lowest plasmon lies at 10.68 eV, where that polarisation's ε₁ rises through zero and ε₂, with the free electrons' part, is 1.3.", "For light polarised along b, the ε₂ of the transitions between bands is already over 1 at 0.3 eV, the lowest energy that is looked at, so no onset is given. A clear window, in which it stays under 1 just above the plasmon, is looked for only where the plasmon lies under 5 eV.", "At 633 nm, by axis, ε is 3.9 + 22i along a, −3.9 + 18i along b and 4.6 + 14i along c. Depending on the polarisation, it reflects 53% along a, 56% along b and 44% along c, a contrast of 13 points by the unrounded values.", "The absorption of a small sphere of it in water has no strong, clear peak between 0.5 and 5 eV, but rises to 75 μm² per μm³ by 5 eV. The sphere's plasmon needs ε₁ near −3.5 and a small ε₂.", "From 0.32 eV to 2.54 eV, ε₁ is negative for one polarisation and positive for another, and that is the widest of several such stretches. But to count as hyperbolic it has to be larger in size than ε₂ in both, and no such range is 0.05 eV wide. Within that stretch it comes nearest at 2.13 eV, where ε is 2.2 + 20i along a, −7.8 + 18i along b and 7.3 + 17i along c."]}, "run_times": {"this_property": ["r²SCAN single point with independent-particle optics (12 atoms, 240 k-points, 120-point k-mesh for the optics, 194 bands, k·p interpolation between the k-points): 2.7 min on 4 vCPUs (Intel Xeon)."]}}